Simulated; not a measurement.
{"formula": "MgNbRu2", "space_group": "Fm-3m", "property": "Bader charges", "method": {"name": "r²SCAN, with Bader's analysis of the density", "program": "our DFT code", "known_error": "In our tests on over 100 crystals, our DFT code's and VASP's mean charges of an element differed by 0.01 e in the median, and by about 0.3 e at most, in perchlorates, where our DFT code's match a calculation with all the electrons."}, "notes": ["A Bader charge is not an oxidation state: in a salt it's usually smaller, and in an alloy it also counts how the atoms share the space.", "Our own script averages the atoms' charges, and gives any maximum of the density on a bond between two like atoms of a non-metal or metalloid to those atoms.", "Electrons between the atoms, as in an electride, count as an atom's unless the density has a maximum there."], "values": {"mean_charges_e": {"Mg": 1.59, "Nb": 1.16, "Ru": -1.37}, "mean_basin_volumes_Å3": {"Mg": 4.9, "Nb": 13.5, "Ru": 21.0}}, "structure": {"cell": {"a": 6.228}, "sites": [["Mg", "4a", 0, 0, 0], ["Nb", "4b", 0.5, 0.5, 0.5], ["Ru", "8c", 0.25, 0.25, 0.25]], "relaxed_in": "r²SCAN", "starting_structure": "a calculated one from the Open Quantum Materials Database"}, "ground_state": {"method": "r²SCAN", "program": "our DFT code", "energy_above_hull_meV_per_atom": 9, "magnetic_order": "none"}, "notes_on_the_results": {"notes": ["The remaining notes are on the crystal's structure and ground state.", "The crystal lies 9 meV per atom above another structure of this formula, one from OQMD in space group P4/mmm."]}, "run_times": {"this_property": ["Our DFT code, r²SCAN single point with Bader charges (4 atoms, 15×15×15 k-mesh): 10 s on 4 vCPUs (AMD EPYC)."]}}